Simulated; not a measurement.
{"formula": "NH4SbCl6", "space_group": "C2/c", "property": "effective masses", "method": {"name": "r²SCAN+rVV10 without spin–orbit coupling or phonons, as the bare bands' conductivity masses, averaged over each edge's carriers at 300 K", "program": "The DFT code and BoltzTraP2 26.3.1"}, "notes": ["A carrier's mass is the harmonic mean over directions.", "The distance to the next band is the least at one k-point, among the states within 0.1 eV of the edge.", "A density-of-states mass gives the effective density of states at 300 K, and can lie under the conductivity mass where a band isn't parabolic.", "The remaining notes are on the crystal's structure and ground state.", "In a crystal of molecules, the gap in r²SCAN+rVV10 was typically 35 to 45% narrower than by G₀W₀ in our tests."], "caution": "Some of these results are doubtful; see the notes after them.", "values": {"electron_mass_mₑ": 2.5, "electron_masses_by_direction_mₑ": {"at 14° from the normal to the bc plane": 1.6, "at 14° from c": 3.2, "along b": 4.0}, "electron_density_of_states_mass_mₑ": 2.2, "effective_density_of_conduction_states_at_300_K_per_cm3": 8.3e+19, "conduction_bottom_at": "Γ", "distance_to_the_next_conduction_band_eV": 0.05, "hole_mass_mₑ": 6.7, "hole_masses_by_direction_mₑ": {"at 7° from [101]": 5.2, "at 7° from [10−1]": 6.8, "along b": 9.5}, "hole_density_of_states_mass_mₑ": 9.3, "effective_density_of_valence_states_at_300_K_per_cm3": 7.2e+20, "valence_top_at": "Γ", "distance_to_the_next_valence_band_eV": 0.0}, "structure": {"cell": {"a": 11.952, "b": 6.213, "c": 11.878, "beta": 99.92}, "sites": [["N", "4e", 0, 0.0964, 0.25], ["H", "8f", 0.0261, 0.0007, 0.3198], ["H", "8f", 0.0663, 0.1911, 0.2347], ["Sb", "4c", 0.25, 0.25, 0], ["Cl", "8f", 0.0785, 0.3907, 0.8902], ["Cl", "8f", 0.1475, 0.0651, 0.5345], ["Cl", "8f", 0.2052, 0.4135, 0.1695]], "relaxed_in": "r²SCAN+rVV10", "starting_structure": "a measured one from the Crystallography Open Database"}, "ground_state": {"method": "r²SCAN+rVV10", "program": "dft", "energy_above_hull_meV_per_atom": 0, "magnetic_order": "none"}, "notes_on_the_results": {"on_the_method": {"known_error": "We have no test on crystals of molecules or on bands as narrow as its holes', whose masses depend strongly on the functional, and whose real carriers often hop as small polarons."}}, "run_times": {"this_property": ["r²SCAN+rVV10 single point with band energies, 5 runs (24 atoms, 24 k-points): from 10 s (bands at 44 k-points) to 30 s (bands at 320 k-points) on 16 vCPUs, summing to 91 s.", "BoltzTraP2, band interpolation and Boltzmann transport (24 atoms, 10 bands, 561 irreducible k-points): 7 s on 4 vCPUs (AMD EPYC).", "Together these used 25 vCPU-minutes."]}}